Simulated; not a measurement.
{"film": "amorphous TiSi₂O₆", "guest": "Mo", "charge": "0", "method": "Plane-wave PAW DFT in our DFT code, at Γ, in fixed periodic cells with one added atom of the guest. Many starts were proposed by a learned potential, and r²SCAN found every structure here, with a cutoff of 330 eV, coarse grids and a held total spin. Energies are single points at those structures, with a free spin and the program's search for lower electronic states, in r²SCAN, r²SCAN+rVV10 and PBEsol at 570 eV, and in HSE06 and DD-PBE0 at 510 eV. (The cutoffs are smooth, and the program's warnings quote their upper ends, 10% higher.) Another method may prefer another site, spin or path than r²SCAN's. DD-PBE0 is PBE0 with 1/ε∞ of exact exchange, here 0.37. A full shell with a wide gap was tested for a magnetic state only in r²SCAN. There is no spin–orbit coupling, and no thermal or zero-point term. A cell's highest filled and lowest empty Kohn–Sham levels are given where they lie at the guest, shifted for its images, which can put them outside the gap.", "cells": "The film is modelled by 5 periodic cells, with no surface, which were chosen from 8 for a low energy and a wide gap. They were quenched from the melt, with springs to keep hot anions from pairing: 3 by the learned potential NEP89, under 1 GPa, at a median of about 10 K/ps and 2 by the learned potential PET-MAD-S 1.6 at a median of about 300 K/ps. The learned potential PET-MAD-S 1.6 then annealed each briefly and kept whichever of 210 or more local disturbances lowered it, and r²SCAN+rVV10 relaxed it to zero stress. This record uses 2 of them.", "check_against_measurements": "This film and charge haven't been checked. In the method's main check, which it missed, singly charged ions' barriers in SiO₂ and As₂Se₃ were about a quarter too low. Six looser comparisons were from 56% too low to 31% too high, and four disputed or doubtful measurements were missed by factors of 2 to 9.", "known_errors": "Cells' barriers scatter by a median 21% of their mean. A missed chain leaves a barrier too high, and a missed site too low. Searched twice as hard from another seed, 11 barriers under 2.8 eV moved by a mean of 7% (37% at worst). Higher ones are usually too high: 11 moved by a mean of 12% (39% at worst), mostly downwards. The RPA, at r²SCAN's structures, differed from 113 full shells' barriers by a mean of 4%, and VASP's r²SCAN from 14 barriers by 1%. In cells four times as large, 9 barriers at charge +1 moved by a mean of 1.4%, and 3 other saddles weren't found again. Real films have rarer and deeper traps, and other defects, than a few small cells do.", "film_alone": {"atoms_in_a_cell": {"O": 72, "Si": 24, "Ti": 12}, "density_g_per_cm3": 2.47, "r²SCAN_permittivity_at_Γ_as_a_median_of_three_cells": {"static": 5.7, "optical": 2.7}, "gap_at_Γ_eV": {"r²SCAN": 3.78, "r²SCAN+rVV10": 3.78, "PBEsol": 3.38, "HSE06": 5.08, "DD-PBE0": 7.1}}, "definitions": "A cell's barrier is the highest top on the lowest chain of hops found that takes the guest from its lowest site to a site at least 10 Å away, and counts from the lowest site. The search, in r²SCAN, pulled the guest from the low sites in many directions, ran elastic bands between some of them, converged the saddles that mattered, and relaxed to both sides of each. The other methods were run only at the first site and r²SCAN's one or two highest tops, so they can miss their own highest. It's that atom's own barrier, with no field and no other defect. The charge is the whole cell's, and the barrier has no correction for its images. The film's strain energy is that of its atoms as they stand, with the guest taken away, over the untouched film. Its lasting change compares the last site with the first, each emptied and relaxed. Two of the film's atoms count as bonded up to 0.33 Å over their covalent radii's sum, unless both are Si, Ge, B or P and they share two or more N, O or C neighbours. A bond is listed as broken or made only if their distance also changes by over 0.5 Å, and a metal's contacts with metals, Si or Ge aren't listed.", "this_charge's_mean_energy_over_the_stablest_at_mid-gap_eV": {"r²SCAN": 1.8, "HSE06": 2.09}, "mean_barrier_eV": {"r²SCAN": 2.74, "r²SCAN+rVV10": 2.73, "PBEsol": 2.87, "HSE06": 2.65, "DD-PBE0": 2.66}, "methods_spread_percent_of_r²SCAN's": 8, "methods_agree_on_the_cells'_order": true, "rates": {"about": "log₁₀ of the rate a second of such a move, from each method's mean barrier, with an assumed prefactor of 10¹³ a second, no field, and the film and the charge unchanged. An error of 0.2 eV is 1.5 powers of ten at 400 °C.", "100 °C": {"r²SCAN": -24.0, "r²SCAN+rVV10": -23.9, "PBEsol": -25.8, "HSE06": -22.8, "DD-PBE0": -22.9, "r²SCAN's_slowest_and_fastest_cells": [-33.5, -14.5]}, "400 °C": {"r²SCAN": -7.5, "r²SCAN+rVV10": -7.4, "PBEsol": -8.5, "HSE06": -6.8, "DD-PBE0": -6.9, "r²SCAN's_slowest_and_fastest_cells": [-12.8, -2.2]}}, "by_cell": {"cell 1": {"search": "9 paths that a learned potential proposed, 594 pulls (7 of them drawing together atoms of the film that had lost a bond) and 13 bands met 327 sites and 65 converged saddles, in 22,590 force calls, of which the last 7,335 gained little or nothing.", "barrier_eV": {"r²SCAN": 3.45, "r²SCAN+rVV10": 3.44, "PBEsol": 3.61, "HSE06": 3.3, "DD-PBE0": 3.33}, "r²SCAN": {"lowest_site": {"film's_bonds_changed": {"broken": {"Si–O": 1, "Ti–O": 2}, "made": {"Ti–O": 3}}, "neighbours_Å": "O 2.01, O 2.04, O 2.06, O 2.12, O 2.14, O 2.18, Ti 2.54, Ti 2.60", "guest's_Bader_charge_e": 1.73, "cell's_moment_μB": 0.0, "guest's_Hirshfeld_moment_μB": 1.11, "film's_strain_energy_eV": 4.26, "atoms_within_3.6_Å_of_the_guest_xyz": "O -1.97 -0.36 0.09; O 0.12 -0.78 1.89; O -0.07 0.50 -2.00; O 0.15 -2.04 -0.55; O -0.18 1.97 0.83; O 2.17 0.14 0.08; Ti 1.79 -1.75 0.40; Ti -0.15 2.34 -1.11; Ti -0.23 0.14 3.32; O -1.98 2.44 -1.23; Ti -3.18 0.07 1.22; Si 0.67 2.72 1.97; Ti -1.06 -2.96 -1.53; Si 3.37 0.79 -0.83"}, "highest_top": {"distance_from_the_lowest_site_Å": 8.5, "film's_bonds_changed_since_then": {"broken": {"Ti–O": 3}, "made": {"Si–O": 1, "Ti–O": 3}}, "neighbours_Å": "O 2.02, O 2.10, O 2.17, O 2.48, Ti 2.51", "guest's_Bader_charge_e": 1.25, "cell's_moment_μB": 2.0, "guest's_Hirshfeld_moment_μB": 2.73, "film's_strain_energy_eV": 2.71, "atoms_within_3.6_Å_of_the_guest_xyz": "O -0.04 -1.95 0.53; O -2.08 0.22 -0.18; O 0.40 1.97 -0.81; O 1.60 1.39 1.28; Ti -1.83 -1.70 -0.18; Si 1.92 2.18 -0.10; O 2.55 -1.12 -1.57; Si -0.84 2.87 -1.43; Si -3.07 1.51 0.03; Ti 0.58 -2.63 2.13; O -1.92 -2.18 -1.93; Ti 0.66 2.05 2.77; O 3.08 1.46 -0.96; O -2.22 2.73 -0.62"}, "hops": [{"top_eV": 3.24, "top_is": "the highest point of a pull or a band, as no saddle converged", "neighbours_at_the_top_Å": "O 2.01, O 2.09, O 2.21, O 2.24", "next_site_eV": 1.07, "neighbours_there_Å": "O 2.10, O 2.12, O 2.14, O 2.14, O 2.16, O 2.21, Ti 2.54, Ti 2.62", "guest_moves_Å": 3.7, "film's_largest_move_Å": 1.6, "lesser_sites_passed": 6}, {"top_eV": 2.21, "top_is": "the highest point of a pull or a band, as no saddle converged", "neighbours_at_the_top_Å": "O 1.94, O 2.07, O 2.08, O 2.27", "next_site_eV": 0.78, "neighbours_there_Å": "O 2.00, O 2.13, O 2.17, O 2.17, O 2.23, O 2.23, Ti 2.53, Ti 2.56", "guest_moves_Å": 0.2, "film's_largest_move_Å": 0.8, "lesser_sites_passed": 1}, {"top_eV": 2.69, "top_is": "the highest point of a pull or a band, as no saddle converged", "neighbours_at_the_top_Å": "O 1.96, O 2.14, O 2.15, O 2.37", "next_site_eV": 1.38, "neighbours_there_Å": "O 2.01, O 2.02, O 2.12, O 2.20, O 2.32, Ti 2.47, O 2.59", "guest_moves_Å": 2.5, "film's_largest_move_Å": 1.3, "lesser_sites_passed": 3}, {"top_eV": 2.81, "neighbours_at_the_top_Å": "O 1.98, O 2.03, O 2.14, O 2.32", "next_site_eV": 1.35, "neighbours_there_Å": "O 2.00, O 2.02, O 2.14, O 2.20, O 2.70", "guest_moves_Å": 2.4, "film's_largest_move_Å": 2.0, "lesser_sites_passed": 3}, {"top_eV": 2.86, "neighbours_at_the_top_Å": "O 1.88, O 2.10, O 2.49, Ti 2.53", "next_site_eV": 1.88, "neighbours_there_Å": "O 2.12, O 2.15, O 2.22, O 2.27", "guest_moves_Å": 4.2, "film's_largest_move_Å": 1.9, "lesser_sites_passed": 6}, {"top_eV": 3.45, "neighbours_at_the_top_Å": "O 2.02, O 2.10, O 2.17, O 2.48, Ti 2.51", "next_site_eV": 1.77, "neighbours_there_Å": "O 2.04, O 2.14, O 2.17, O 2.21, O 2.37, O 2.78", "guest_moves_Å": 3.3, "film's_largest_move_Å": 1.3, "lesser_sites_passed": 2}], "film's_bonds_changed_at_the_end": {"broken": {"Ti–O": 4}, "made": {"Si–O": 1, "Ti–O": 5}}, "lasting_change_in_the_film_eV": -1.41}}, "cell 2": {"search": "8 paths that a learned potential proposed, 266 pulls and 20 bands met 164 sites and 34 converged saddles, in 13,314 force calls, of which the last 4,200 gained little or nothing.", "barrier_eV": {"r²SCAN": 2.04, "r²SCAN+rVV10": 2.02, "PBEsol": 2.13, "HSE06": 2.0, "DD-PBE0": 2.0}, "r²SCAN": {"lowest_site": {"film's_bonds_changed": {"broken": {"Ti–O": 2}, "made": {"Ti–O": 3}}, "neighbours_Å": "O 1.99, O 2.07, O 2.19, O 2.26, Ti 2.36, Ti 2.46, O 2.56", "guest's_Bader_charge_e": 1.33, "cell's_moment_μB": 0, "highest_filled_level": {"over_the_film's_valence_edge_eV": 3.18, "share_on_the_guest": 0.47}, "film's_strain_energy_eV": 4.25, "atoms_within_3.6_Å_of_the_guest_xyz": "O -0.10 -1.44 -1.37; O 2.03 0.32 0.23; O 0.01 1.77 -1.29; O -0.26 -1.75 1.41; Ti 1.79 -1.24 -0.92; Ti 0.06 0.18 -2.45; O 0.09 0.63 2.48; O 1.89 -2.74 0.14; Si 0.61 -3.11 1.07; Ti -0.59 -0.88 3.19; O 1.93 -0.43 -2.76; O -3.09 0.52 -1.31; O -3.34 -0.14 1.24; Si 3.33 1.20 0.60"}, "highest_top": {"distance_from_the_lowest_site_Å": 7.4, "film's_bonds_changed_since_then": {"broken": {"Ti–O": 3}, "made": {"Ti–O": 3}}, "neighbours_Å": "O 1.95, O 2.05, O 2.07, Ti 2.57, O 2.70", "guest's_Bader_charge_e": 0.98, "cell's_moment_μB": 2.0, "guest's_Hirshfeld_moment_μB": 1.76, "highest_filled_level": {"over_the_film's_valence_edge_eV": 2.74, "share_on_the_guest": 0.32}, "lowest_empty_level": {"over_the_film's_valence_edge_eV": 3.61, "share_on_the_guest": 0.34}, "film's_strain_energy_eV": 4.62, "atoms_within_3.6_Å_of_the_guest_xyz": "O 1.10 1.51 0.57; O 0.92 -1.81 0.30; O -1.46 -1.45 -0.21; Ti 1.77 -1.19 -1.44; Ti -1.13 -1.04 -2.12; Si -0.53 -2.56 0.58; O -1.78 0.74 -1.89; Ti 1.92 1.69 -1.27; O 2.99 0.03 -0.35; Si 0.39 2.83 1.25; O 0.46 -1.69 -2.65; O -0.83 3.13 0.21; O -0.93 -2.58 2.12; O 2.14 0.60 -2.79; O -0.20 2.39 2.68"}, "hops": [{"top_eV": 1.92, "top_is": "the highest point of a pull or a band, as no saddle converged", "neighbours_at_the_top_Å": "O 2.08, O 2.08, O 2.33, O 2.69", "next_site_eV": 0.94, "neighbours_there_Å": "O 2.01, O 2.13, O 2.24, O 2.27, O 2.31, Ti 2.32, Ti 2.49", "guest_moves_Å": 2.5, "film's_largest_move_Å": 2.4, "lesser_sites_passed": 1}, {"top_eV": 1.38, "neighbours_at_the_top_Å": "O 2.10, O 2.24, O 2.25, O 2.28, O 2.65, Ti 2.67", "next_site_eV": 1.08, "neighbours_there_Å": "O 1.99, O 2.09, O 2.20, O 2.38, Ti 2.39", "guest_moves_Å": 1.9, "film's_largest_move_Å": 1.1, "lesser_sites_passed": 4}, {"top_eV": 1.94, "neighbours_at_the_top_Å": "O 1.77, O 2.14, Ti 2.40, O 2.62, Ti 2.64", "next_site_eV": 0.68, "neighbours_there_Å": "O 2.07, O 2.13, O 2.13, O 2.21, Ti 2.45, Ti 2.50", "guest_moves_Å": 2.7, "film's_largest_move_Å": 0.5, "lesser_sites_passed": 4}, {"top_eV": 1.6, "neighbours_at_the_top_Å": "O 2.07, O 2.11, O 2.12, Ti 2.30, O 2.42, O 2.69", "next_site_eV": 1.24, "neighbours_there_Å": "O 1.99, O 2.04, O 2.04, O 2.32, Ti 2.43", "guest_moves_Å": 2.1, "film's_largest_move_Å": 1.0, "lesser_sites_passed": 1}, {"top_eV": 2.04, "neighbours_at_the_top_Å": "O 1.95, O 2.05, O 2.07, Ti 2.57, O 2.70", "next_site_eV": 0.09, "neighbours_there_Å": "O 1.94, O 1.99, O 2.00, O 2.16, Ti 2.33", "guest_moves_Å": 2.6, "film's_largest_move_Å": 1.4, "lesser_sites_passed": 1}, {"top_eV": 1.8, "neighbours_at_the_top_Å": "O 2.12, O 2.14, O 2.18, Ti 2.46, O 2.48, Ti 2.65", "next_site_eV": 1.51, "neighbours_there_Å": "O 2.04, O 2.15, O 2.17, Ti 2.39, O 2.58, Ti 2.65, O 2.69", "guest_moves_Å": 4.5, "film's_largest_move_Å": 1.5, "lesser_sites_passed": 5}], "film's_bonds_changed_at_the_end": {"broken": {"Ti–O": 3}, "made": {"Ti–O": 2}}, "lasting_change_in_the_film_eV": -1.33}}}, "doubts": ["Some of these results are doubtful; see the notes after them."], "notes_on_the_results": {"doubts": ["At the lowest site in cell 1, in r²SCAN, r²SCAN+rVV10, PBEsol and HSE06, an electron lies in the film, away from the guest.", "At the lowest site in cell 1, in DD-PBE0, much of the spin lies in the film, away from the guest.", "At the lowest site in cell 1, the state in r²SCAN, r²SCAN+rVV10, PBEsol, HSE06 and DD-PBE0 has a moment of about 0 μB, but the structure was found with 2.", "At the highest top in cell 1, in r²SCAN, r²SCAN+rVV10, PBEsol and HSE06, an electron lies in the film, away from the guest.", "At the highest top in cell 1, in DD-PBE0, much of the spin lies in the film, away from the guest.", "At the lowest site in cell 2, the state in HSE06 and DD-PBE0 has opposite spins on different atoms, but the structure was found without spin.", "At the highest top in cell 2, the state in r²SCAN, r²SCAN+rVV10, HSE06 and DD-PBE0 has a moment of about 2 μB, but the structure was found with 0.", "In cell 2 the single points put the barrier far from the search's own, so an electronic state probably differs."]}, "run_times": ["further relaxations at one charge, in r²SCAN at the searches' cutoff, in our DFT code, 2 runs (109 atoms): 176 to 234 s each on one H100.", "a stretch of the search for hops, in r²SCAN at the searches' cutoff, in our DFT code, 5 runs (109 atoms): 468 to 4,263 s each on one H100.", "searches for saddles and their ends with a learned potential, and not DFT, 4 runs (109 atoms): 249 to 727 s each on one shared H100.", "saddles from proposed paths, in r²SCAN at the searches' cutoff, in our DFT code, 2 runs (109 atoms): 319 to 531 s each on one H100.", "single points in r²SCAN, with the search for lower states, in our DFT code, 8 runs (108 to 109 atoms): 68 to 2,323 s each on 8 vCPUs (AMD EPYC 9755).", "single points in r²SCAN, then r²SCAN+rVV10, then PBEsol, with the search for lower states, in our DFT code, 5 runs (109 atoms): 308 to 653 s each on 8 vCPUs (AMD EPYC 9755).", "single points in HSE06, then DD-PBE0, with the search for lower states, in our DFT code, 5 runs (109 atoms): 46 to 102 s each on one H100.", "relaxations of the film with the guest taken out, in r²SCAN at the searches' cutoff, in our DFT code, 2 runs (108 atoms): 206 to 240 s each on 4 vCPUs (AMD EPYC 9755).", "bands that could complete a lower chain, in r²SCAN at the searches' cutoff, in our DFT code (109 atoms): 107 s on one H100."]}